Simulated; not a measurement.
{"fragment": "SiH2I", "formula": "SiH2I", "covered_by": "I*, 13 in the cell, or 8.3 a nm²", "face": "IrSi(011)", "about": "Part of a network of reactions for the thermal atomic layer deposition of IrSi on itself. The slab was cut from the crystal at rev-vdW-DF2's lattice (a = 5.556, b = 3.295, c = 6.265 Å), and is 7.4 Å thick, with its lowest 50% of atoms held and Si outermost. In rev-vdW-DF2 it had the lowest surface energy, by only 1 to 3%, of 38 endings of 9 low-index faces that aren't polar, each in its smallest cell, at chemical potentials midway between those of the film's equilibria with its two neighbouring solids. In rev-vdW-DF2's tests of this slab with Cl, CO and an adatom, a finer k-mesh than the energies' moved an energy of adsorption by up to 0.03 eV (1.6%), and more held layers by 0.07 eV (4.1%), where the percentages are of those energies' mean size.", "method": "Plane-wave PAW DFT in our DFT code. rev-vdW-DF2 made the structures and vibrations, from starts that learned potentials proposed, and r²SCAN+rVV10, optB88-vdW and RPBE are single points on those structures. optB88-vdW is close kin to rev-vdW-DF2, so their agreement shows little. RPBE has no dispersion, so it binds large fragments too weakly, to the slab and to each other. A star marks what is adsorbed. Energies are electronic, with no zero-point energy unless they say so. PET-MAD ran with D3 dispersion. The slab is Ir48Si48, with its lowest 48 atoms held, in a cell of 1.57 nm² by 25 Å, with a dipole correction. Its k-mesh is 2×2 shifted for structures and 2×2 shifted for energies, which are extrapolated from a Gaussian smearing of 0.2 eV. Each energy had a search for lower electronic states. rev-vdW-DF2's also tested for a magnet, and the other methods have spin only where it found one. In a bond or a structure the slab's atoms are marked (s) and the layer's (l), and z is from the slab's highest atom under the layer alone. Atoms count as bonded within 1.22 times the sum of their covalent radii plus 0.1 Å, and hollows of different stacking aren't told apart. Wavenumbers are with the slab held still, so by the reduced mass the stretch of a bond to one of its atoms is too low, by up to about half where that atom is much the lighter. The layer is held still too, so the stretch of a heavy atom's bond to one of its light atoms can be several times too low. The layer's copies are spectators, and whatever the equation names is added to them. Every structure has that same count, which stay whole on the slab but are arranged anew, and its energy is taken against the layer alone, as its own search arranged it, which needn't be the lowest way. What is added can squeeze the spectators into the rest of a small cell, which can cost more than on a wide face at this coverage. Only a metal atom that is added, bare or in a complex, may bond to spectators, and not if one of its ligands is their like. Any other bond to one counts as another species, and so as another step. Whether such a layer would form, or last at a process's temperature, isn't tested here.", "the_layer_alone_in_rev-vdW-DF2": {"copies_by_their_bonds": {"I to 1 Si": 6, "I to 2 Ir and 1 Si": 5, "I to 2 Ir": 2}}, "known_errors": ["Against 9 binding energies of H, O and small molecules on Ru, Rh and Ir, derived from measurements, the mean absolute error was 0.33 eV (29% of the mean size) in rev-vdW-DF2, 0.49 (43%) in r²SCAN+rVV10, 0.33 (29%) in optB88-vdW and 0.29 (25%) in RPBE. In rev-vdW-DF2, all of them were too strong. RPBE's error is mostly that of NH₃ and two alkanes, which it binds too weakly or not at all. In rev-vdW-DF2, 7 differences between them of over 0.2 eV (0.61 on average) were 25% off, and 100% had the right sign. So rev-vdW-DF2 missed our pass mark (0.2 eV and 25%, with differences under 50% off and 85% right in sign). Trends between faces are barely tested. No measured case had a halogen, a precursor or a large ligand, or was on Mo or a compound.", "That check is of clean faces. Among spectators only two values were checked, water's binding among O on Ru and CO's barrier to burning among O on Rh (with 0.44 of a layer, against the measured 0.5), and the mean absolute error was 0.18 eV (20% of the mean size) in rev-vdW-DF2, 0.33 (37%) in r²SCAN+rVV10, 0.18 (21%) in optB88-vdW and 0.27 (30%) in RPBE. These are too few for a pass.", "A lower arrangement may exist. A fragment that is no step's reactant has seldom had such a start.", "Of 161 random states and tops on covered faces, a search twice as long from another seed found one lower by over 0.1 eV for 29 (18%), by 1.12 eV at most, and only a higher one for 25. It found one for 1 of the 2 that had none.", "In 14 random cases with no spin in the narrower cells, VASP's r²SCAN+rVV10 gave the saddles' heights over their two ends within 0.008 eV of this program's on average (1.0% of their mean size), and 0.04 eV at worst."], "search": "The learned potential PET-MAD relaxed 64 starts, and then 32 changes to the lowest. Some were set aside, as two spectators came within bonding distance (29 starts); a spectator rose out of contact with the slab (11 starts); it bonded to a spectator (8 starts); it broke up (5 starts). Another learned potential relaxed the lowest again. DFT relaxed 4 of the proposed structures.", "reaction": "SiH4(g) + HI(g) → SiH2I* + 1.5 H2(g)", "its_energy_eV": {"covered": {"rev-vdW-DF2": -0.77, "r²SCAN+rVV10": -0.83, "optB88-vdW": -0.45, "RPBE": 0.83, "range": "1.66 eV, 231% of their mean size (0.38 eV without RPBE)", "signs": "differ, but only by RPBE's"}, "clean": {"rev-vdW-DF2": -2.59, "r²SCAN+rVV10": -2.89, "optB88-vdW": -2.45, "RPBE": -1.75}}, "rise_from_the_clean_face_eV": {"rev-vdW-DF2": 1.81, "r²SCAN+rVV10": 2.06, "optB88-vdW": 2.0, "RPBE": 2.58, "range": "0.77 eV, 36% of their mean size (0.25 eV without RPBE)", "signs": "agree"}, "in_rev-vdW-DF2": {"bonded": "Si to 2 Ir; H to 1 Ir; I to 1 Si", "bonded_on_the_clean_face": "Si to 2 Ir; H to 1 Ir; I to 1 Si", "bonds_to_the_slab_Å": {"Si1–Ir(s)": [2.33, 2.46], "H3–Ir(s)": [1.74], "I4–Si(s)": [2.7]}, "own_bonds_Å": {"Si1–H2": 1.47, "Si1–H3": 1.7, "Si1–I4": 2.6}, "bader_charge_e": 0.49, "bader_charges_e": {"Si1": 1.85, "H2": -0.62, "H3": -0.39, "I4": -0.35}, "work_function_eV": {"the_layer_alone": 4.99, "with_it": 4.83}, "wavenumbers_cm-1": "53 86 107 237 277 347 437 627 700 1139 1596 2226", "to_the_nearest_spectators_Å": ["H3–I(l) 2.64", "Si1–I(l) 3.32", "I4–I(l) 3.51"], "structure_Å": "Si1 0.00 0.00 1.00; H2 0.76 0.45 2.18; H3 0.66 -1.55 0.80; I4 -1.97 -1.15 2.23; Ir(s) -0.73 0.77 -1.07; Ir(s) 1.30 -1.13 -0.75; Si(s) -2.70 -0.45 -0.27; I(l) 1.63 -3.26 2.56; I(l) -1.30 2.62 2.57; I(l) -4.86 -3.11 2.52"}, "doubts": ["Some of these results are doubtful; see the notes after them."], "notes_on_the_results": {"doubts": ["In rev-vdW-DF2 2 of 4 starts of SiH2I* didn't stay as they were. The lowest of those became SiH* + H* + I*, 0.22 eV below the given state, which may be short-lived.", "In rev-vdW-DF2 1 of 4 starts of SiH2I* on the clean face didn't stay as they were. The lowest of those became SiH2* + I*, 0.14 eV below the given state, which may be short-lived."]}, "run_times": ["a search for a fragment's layers with the learned potential PET-MAD (116 atoms): 2,342 s on 16 vCPUs (AMD EPYC).", "anneals by molecular dynamics, and relaxations with a learned potential, and not DFT (109 atoms): 118 s on one shared H100.", "relaxations with a learned potential, and not DFT, 2 runs (109 to 113 atoms): 1 to 2 s each on one shared H100.", "rev-vdW-DF2 relaxation of a slab in our DFT code, 9 runs (109 to 113 atoms): 132 to 429 s each on 16 vCPUs (AMD EPYC, Intel Xeon).", "rev-vdW-DF2 single point on a slab in our DFT code, with a search for lower electronic states, 4 runs (109 to 113 atoms): 39 to 500 s each on 16 vCPUs (AMD EPYC, Intel Xeon).", "a search for a fragment's poses with the learned potential PET-MAD (100 atoms): 196 s on 16 vCPUs (AMD EPYC).", "a search for a fragment's poses among spectators with the learned potential PET-MAD (113 atoms): 325 s on 16 vCPUs (AMD EPYC).", "r²SCAN+rVV10 single point on a slab in our DFT code, with a search for lower electronic states, 2 runs (109 to 113 atoms): 168 to 223 s each on 16 vCPUs (AMD EPYC, Intel Xeon).", "optB88-vdW single point on a slab in our DFT code, with a search for lower electronic states, 2 runs (109 to 113 atoms): 45 to 56 s each on 16 vCPUs (AMD EPYC).", "RPBE single point on a slab in our DFT code, with a search for lower electronic states, 2 runs (109 to 113 atoms): 26 to 44 s each on 16 vCPUs (AMD EPYC, Intel Xeon).", "rev-vdW-DF2 force constants of an adsorbate by finite differences in our DFT code (113 atoms): 502 s on 16 vCPUs (AMD EPYC)."]}